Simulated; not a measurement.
{"formula": "Y8P4Se3S", "space_group": "R-3m", "property": "Bader charges", "method": {"name": "r²SCAN, with Bader's analysis of the density", "program": "our DFT code", "known_error": "In our tests on over 100 crystals, our DFT code's and VASP's mean charges of an element differed by 0.01 e in the median, and by about 0.3 e at most, in perchlorates, where our DFT code's match a calculation with all the electrons."}, "notes": ["A Bader charge is not an oxidation state: in a salt it's usually smaller, and in an alloy it also counts how the atoms share the space.", "Our own script averages the atoms' charges, and gives any maximum of the density on a bond between two like atoms of a non-metal or metalloid to those atoms.", "Electrons between the atoms, as in an electride, count as an atom's unless the density has a maximum there."], "structure": {"cell": {"a": 8.021, "c": 19.932}, "sites": [["Y", "6c", 0, 0, 0.2573], ["Y", "18h", 0.1645, 0.8355, 0.5894], ["P", "3a", 0, 0, 0], ["P", "9e", 0.5, 0, 0], ["Se", "9d", 0.5, 0, 0.5], ["S", "3b", 0, 0, 0.5]], "relaxed_in": "r²SCAN", "starting_structure": "a calculated one from the Alexandria database"}, "values": {"mean_charges_e": {"Y": 1.79, "P": -2.06, "Se": -1.51, "S": -1.57}, "mean_basin_volumes_Å3": {"Y": 15.4, "P": 30.4, "Se": 31.9, "S": 29.4}}, "ground_state": {"method": "r²SCAN", "program": "our DFT code", "energy_above_hull_meV_per_atom": 4, "magnetic_order": "none"}, "run_times": {"this_property": ["Our DFT code, r²SCAN single point with Bader charges (16 atoms, 700 k-points): 22 s on 16 vCPUs (AMD EPYC)."]}}